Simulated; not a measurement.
{"formula": "C4H12AgNSe5", "space_group": "Cc", "property": "effective masses", "method": {"name": "r²SCAN+rVV10 without spin–orbit coupling or phonons, as the bare bands' conductivity masses, averaged over each edge's carriers at 300 K", "program": "The DFT code and BoltzTraP2 26.3.1", "known_error": "We have no test on bands as narrow as its holes', whose masses depend strongly on the functional, and whose real carriers often hop as small polarons, while in our tests the electrons' masses of 12 semiconductors were 8% off HSE06's."}, "notes": ["A carrier's mass is the harmonic mean over directions.", "The distance to the next band is the least at one k-point, among the states within 0.1 eV of the edge.", "Coordinates of k are in the reciprocal axes of the conventional cell.", "The remaining notes are on the crystal's structure and ground state.", "r²SCAN+rVV10 puts Cu's and Ag's filled d levels too high, so such a compound's gap is typically 0.6 to 1.1 eV too narrow, and can close."], "values": {"electron_mass_mₑ": 1.4, "electron_masses_by_direction_mₑ": {"at 2° from c": 0.54, "along b": 5.2, "at 2° from the normal to the bc plane": 14}, "electron_density_of_states_mass_mₑ": 2.4, "effective_density_of_conduction_states_at_300_K_per_cm3": 9.5e+19, "conduction_bottom_at": "Γ", "distance_to_the_next_conduction_band_eV": 0.08, "hole_mass_mₑ": 3.0, "hole_masses_by_direction_mₑ": {"along c": 1.1, "along b": 36, "normal to the bc plane": 38}, "hole_density_of_states_mass_mₑ": 5.8, "effective_density_of_valence_states_at_300_K_per_cm3": 3.5e+20, "valence_top_at": "near k = (0.38, 0, 0.02)", "distance_to_the_next_valence_band_eV": 0.31}, "structure": {"cell": {"a": 11.196, "b": 18.442, "c": 7.407, "beta": 125.62}, "sites": [["Ag", "4a", -0.0115, 0.0174, -0.0124], ["C", "4a", 0.0475, 0.3138, 0.0404], ["C", "4a", 0.0638, 0.3145, 0.7261], ["C", "4a", 0.0893, 0.4275, 0.9175], ["C", "4a", 0.2827, 0.3358, 0.1015], ["N", "4a", 0.1208, 0.3481, 0.946], ["H", "4a", 0.07, 0.2558, 0.0564], ["H", "4a", 0.0858, 0.2564, 0.7512], ["H", "4a", 0.0928, 0.338, 0.2025], ["H", "4a", 0.1209, 0.3392, 0.6626], ["H", "4a", 0.1363, 0.4509, 0.0809], ["H", "4a", 0.1411, 0.4509, 0.844], ["H", "4a", 0.3018, 0.2775, 0.112], ["H", "4a", 0.3214, 0.3579, 0.2633], ["H", "4a", 0.3365, 0.3629, 0.0364], ["H", "4a", 0.4299, 0.1758, 0.4271], ["H", "4a", 0.4462, 0.1749, 0.1146], ["H", "4a", 0.4705, 0.0651, 0.3095], ["Se", "4a", 0.1714, 0.1191, 0.0222], ["Se", "4a", 0.2102, 0.1512, 0.541], ["Se", "4a", 0.223, 0.065, 0.789], ["Se", "4a", 0.3416, 0.432, 0.6363], ["Se", "4a", 0.4594, 0.3205, 0.7958]], "relaxed_in": "r²SCAN+rVV10", "starting_structure": "a calculated one from the Materials Project"}, "ground_state": {"method": "r²SCAN+rVV10", "program": "dft", "energy_above_hull_meV_per_atom": 89, "magnetic_order": "none"}, "run_times": {"this_property": ["r²SCAN+rVV10 single point with band energies, 6 runs (46 atoms, 16 k-points): from 10 s (bands at 1 k-point) to 2.9 min (bands at 320 k-points) on 16 vCPUs, summing to 9.2 min.", "BoltzTraP2, band interpolation and Boltzmann transport (46 atoms, 6 bands, 475 irreducible k-points): 3 s on 4 vCPUs (AMD EPYC).", "Together these used 2.5 vCPU-hours."]}}